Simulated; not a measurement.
{"formula": "HfRuP", "space_group": "P-62m", "property": "Bader charges", "method": {"name": "r²SCAN, with Bader's analysis of the density", "program": "our DFT code", "known_error": "In our tests on over 100 crystals, our DFT code's and VASP's mean charges of an element differed by 0.01 e in the median, and by about 0.3 e at most, in perchlorates, where our DFT code's match a calculation with all the electrons."}, "notes": ["Sites are numbered by element in the order of the structure's list, and are given only where an element's atoms differ by 0.05 e or more.", "A Bader charge is not an oxidation state: in a salt it's usually smaller, and in an alloy it also counts how the atoms share the space.", "Our own script averages the atoms' charges, and gives any maximum of the density on a bond between two like atoms of a non-metal or metalloid to those atoms.", "Electrons between the atoms, as in an electride, count as an atom's unless the density has a maximum there.", "The values leave out spin–orbit coupling."], "caution": "The crystal's structure or ground state is in some doubt; see the notes after the results.", "values": {"mean_charges_e": {"Hf": 1.71, "Ru": -0.52, "P": -1.19}, "charges_of_unlike_sites_e": {"P1": -0.79, "P2": -1.39}, "mean_basin_volumes_Å3": {"Hf": 12.5, "Ru": 16.2, "P": 16.0}}, "structure": {"cell": {"a": 6.396, "c": 3.781}, "sites": [["Hf", "3f", 0.4166, 0, 0], ["Ru", "3g", 0.7536, 0, 0.5], ["P", "1a", 0, 0, 0], ["P", "2d", "1/3", "2/3", 0.5]], "relaxed_in": "r²SCAN", "starting_structure": "a calculated one from the Materials Project"}, "ground_state": {"method": "r²SCAN", "program": "our DFT code", "energy_above_hull_meV_per_atom": 14, "magnetic_order": "none"}, "notes_on_the_results": {"notes": ["The remaining notes are on the crystal's structure and ground state.", "The crystal lies 14 meV per atom above another structure of this formula, one built by analogy with a form of ZrRuP, in space group Pnma."]}, "run_times": {"this_property": ["Our DFT code, r²SCAN single point with Bader charges (9 atoms, 832 k-points): 43 s on 4 vCPUs (AMD EPYC)."]}}